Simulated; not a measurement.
{"formula": "Sr3CeTi4O12", "space_group": "Pm", "property": "Bader charges", "method": {"name": "r²SCAN+U (U = 1 eV on Ce and 1.4 eV on Ti), with Bader's analysis of the density", "program": "our DFT code", "known_error": "In our tests on over 100 crystals, our DFT code's and VASP's mean charges of an element differed by 0.01 e in the median, and by about 0.3 e at most, in perchlorates, where our DFT code's match a calculation with all the electrons."}, "notes": ["A Bader charge is not an oxidation state: in a salt it's usually smaller, and in an alloy it also counts how the atoms share the space.", "Our own script averages the atoms' charges, and gives any maximum of the density on a bond between two like atoms of a non-metal or metalloid to those atoms.", "Electrons between the atoms, as in an electride, count as an atom's unless the density has a maximum there.", "The remaining notes are on the crystal's structure and ground state.", "An order of f orbitals can distort a crystal far more here than it really does.", "r²SCAN+U can choose the wrong magnetic order, or give one to a crystal that really has none."], "caution": "The crystal's structure or ground state is in some doubt; see the notes after the results.", "values": {"mean_charges_e": {"Sr": 1.62, "Ce": 2.16, "Ti": 2.3, "O": -1.35}, "mean_basin_volumes_Å3": {"Sr": 15.5, "Ce": 17.0, "Ti": 6.8, "O": 12.4}}, "structure": {"cell": {"a": 5.538, "b": 7.794, "c": 5.551, "beta": 89.47}, "sites": [["Sr", "1a", 0, 0, 0], ["Sr", "1a", 0.4993, 0, 0.4951], ["Sr", "1b", 0.5072, 0.5, 0.5024], ["Ce", "1b", 0.0129, 0.5, 0.0038], ["Ti", "2c", 0.0039, 0.2491, 0.4997], ["Ti", "2c", 0.5036, 0.2493, 0.0012], ["O", "1a", -0.0195, 0, 0.5384], ["O", "1a", 0.5266, 0, 0.9598], ["O", "1b", 0.0262, 0.5, 0.4489], ["O", "1b", 0.4704, 0.5, 0.0397], ["O", "2c", 0.2455, 0.222, 0.2424], ["O", "2c", 0.2568, 0.2648, 0.7469], ["O", "2c", 0.7483, 0.2461, 0.2555], ["O", "2c", 0.767, 0.2895, 0.7637]], "relaxed_in": "r²SCAN+U (U = 1 eV on Ce and 1.4 eV on Ti)", "starting_structure": "a guess, made by putting other elements into another crystal's structure, and relaxing or resizing it with learned potentials"}, "ground_state": {"method": "r²SCAN+U", "program": "our DFT code", "energy_above_hull_meV_per_atom": 0, "magnetic_order": "ferrimagnetic"}, "notes_on_the_results": {"notes": ["The remaining notes are on the crystal's structure and ground state.", "The ground state's Fermi level lies about 0.5 eV above a gap of about 0.9 eV, with 1 electron between them for every 20 atoms.", "The crystal comes out as a metal with its U, which suits insulators: a U favours moments, and an order of charges or orbitals that would open a gap can be missed."]}, "run_times": {"this_property": ["Our DFT code, r²SCAN+U single point with Bader charges (20 atoms, 392 k-points, spin-polarised): 3.4 min on 16 vCPUs (Intel Xeon)."]}}